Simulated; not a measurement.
{"formula": "AlCr4S8", "space_group": "F-43m", "property": "magnetic ground state among collinear orders", "method": {"name": "r²SCAN", "program": "dft", "known_error": "On metals of V to Ni other than oxides and halides in our tests, it told rightly whether a magnet has a net moment or is an antiferromagnet in 82 of 96, made strong magnets' net moments 14% too large on average, and gave moments to 13 of 22 that have no magnetic order. Its competing phases and elements may have used one too. Put on one zero, their energies agreed within 0.13 meV per atom in nine of ten, but about one magnetic run in fifty ended in another state."}, "notes": ["The moments are spins alone, and a site's is that within a sphere whose radius is about 0.4 of its atom's shortest bond.", "A label such as S1 counts that element's sites, in the structure's order.", "The polarisation is averaged over about 0.1 eV.", "Without a U, r²SCAN can turn an insulating sulfide or selenide with moments into a metal, as r²SCAN did GaV₄S₈ in our tests, though most such metals had no gap in HSE06 either.", "r²SCAN can give a metal moments that are too large, or that the real one lacks, and can choose the wrong order."], "caution": "Some of these results are doubtful; see the notes after them.", "structure": {"cell": {"a": 9.875}, "sites": [["Al", "4a", 0, 0, 0], ["Cr", "16e", 0.3823, 0.3823, 0.3823], ["S", "16e", 0.1329, 0.1329, 0.1329], ["S", "16e", 0.6188, 0.6188, 0.6188]], "relaxed_in": "r²SCAN", "starting_structure": "a calculated one from the Alexandria database"}, "values": {"magnetic_order": "ferromagnetic", "kind_of_order_is_decided_in_this_method": true, "net_moment_μB_per_formula_unit": 11.0, "magnetisation_T": 0.53, "site_moments_μB": {"Cr": 2.65, "S1": -0.07, "S2": -0.14}, "spin_polarisation_at_fermi_level_percent": 100, "whole_band_gap_of_the_insulating_spin_eV": 1.6, "list_of_orders": [{"order": "parallel spins", "energy_meV_per_magnetic_atom": 0}, {"order": "spins opposed in none of the Cr–Cr pairs at 3.29 Å, half at 3.69 Å and half at 6.05 Å", "energy_meV_per_magnetic_atom": 23}, {"order": "spins opposed in none of the Cr–Cr pairs at 3.29 Å, 2/3 at 3.69 Å and 2/3 at 6.05 Å", "energy_meV_per_magnetic_atom": 27}, {"order": "spins opposed in 2/3 of the Cr–Cr pairs at 3.29 Å, none at 3.69 Å and 2/3 at 6.05 Å", "energy_meV_per_magnetic_atom": 39}]}, "ground_state": {"method": "r²SCAN", "program": "dft", "energy_above_hull_meV_per_atom": 21}, "notes_on_the_results": {"notes": ["By their coarse meshes of k-points, the list's energies can be several meV off.", "This is the lowest state found from 15 collinear starts. The list's distances and energies, per Cr, are from rougher runs with fewer k-points, on the structure relaxed from parallel spins. With the two compared states relaxed and with the full k-points, the best other state lies 16.1 meV per Cr higher. The list leaves out further states, from +55 up.", "The ground state's Fermi level lies less than 0.1 eV below a gap of about 1.1 eV, with 1 hole between them for every 13 atoms. It is a half-metal, with its gap in the minority spin."]}}